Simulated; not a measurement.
{"formula": "BiCu3O2(SeO3)2Cl", "space_group": "Pmn2_1", "property": "relaxed structure and ground state", "method": {"name": "PBE", "program": "dft", "in_general": "The crystal is relaxed with density functional theory in a plane-wave PAW code, using PBE, a GGA functional, with spin. DFT starts from a learned potential's guess (PET-MAD or PET-OMat) where that lies near the starting structure, and from the starting structure too where the guess goes far. A few collinear magnetic orders are tried wherever a moment survives, and the relaxation keeps the starting symmetry unless such an order lowers it. All this is at 0 K, for perfectly ordered crystals, without zero-point energy, spin–orbit coupling, a Hubbard U or long-range dispersion forces.", "caveats": ["Spin–orbit coupling, which is left out, may narrow or close this gap. In our tests on 266 insulators with bismuth, pooled over methods from PBE and r²SCAN to hybrids and G₀W₀, it took 0.45 eV off the gap in the median, and up to 1.7."]}, "caution": "Some of these results are doubtful; see the notes after them.", "structure": {"cell": {"a": 6.424, "b": 7.414, "c": 9.818}, "sites": [["Bi", "2a", 0, 0.2413, 0], ["Cu", "2a", 0, 0.7952, 0.0017], ["Cu", "4b", 0.2407, 0.0103, 0.2601], ["Se", "2a", 0, 0.6139, 0.6947], ["Se", "2a", 0, 0.6168, 0.3059], ["Cl", "2a", 0, 0.1541, 0.462], ["O", "2a", 0, 0.5933, 0.1327], ["O", "2a", 0, 0.5928, 0.8676], ["O", "2a", 0, 0.9884, 0.8673], ["O", "2a", 0, 0.991, 0.1371], ["O", "4b", 0.2097, 0.7574, 0.6651], ["O", "4b", 0.2123, 0.7594, 0.3323]], "relaxed_in": "PBE", "starting_structure": "a measured one from the Crystallography Open Database", "before_relaxation": {"space_group": "Pmmn", "origin_choice": 2, "cell": {"a": 6.354, "b": 9.63, "c": 7.22}, "sites": [["Bi", "2a", 0.25, 0.25, 0.2416], ["Cu", "2a", 0.25, 0.25, 0.7922], ["Cu", "4c", 0, 0, 0], ["Se", "4e", 0.25, 0.557, 0.6096], ["Cl", "2b", 0.25, 0.75, 0.1488], ["O", "4e", 0.25, 0.1113, 0.9941], ["O", "4e", 0.25, 0.1173, 0.5872], ["O", "8g", 0.0409, 0.5836, 0.7552]]}}, "values": {"volume_Å3_per_atom": 15.59, "density_g_per_cm3": 5.12, "formation_energy_eV_per_atom": -0.786, "band_gap_eV": 0.56, "least_direct_gap_eV": 0.62, "magnetic_order": "antiferromagnetic", "net_spin_moment_μB_per_formula_unit": 0.0, "largest_atomic_spin_moment_μB": 0.57}, "measured": ["The calculation began from the structure of COD 9001309 (Pring et al., American Mineralogist 75, 1421, 1990)."], "notes_on_the_results": {"notes": ["Relaxed BiCu₃O₂(SeO₃)₂Cl: space group Pmn2_1, 30 atoms in the primitive cell, 15.59 Å³ per atom, 5.12 g/cm³", "The crystal began in space group Pmmn with 30 atoms in the primitive cell, and lost some of that symmetry.", "Neighbours: Bi has 8 O (6 at 2.28 to 2.47 and 2 at 2.91 to 2.92 Å). Cu1 has 4 O (1 at 1.95, 2 at 1.97 and 1 at 2.00 Å), 2 Cu at 3.24 Å and 2 Cl at 3.26 Å [CuO₄ square, angles 82 to 97°]. Cu2 has 4 O (2 at 1.97, 1 at 1.98 and 1 at 2.00 Å) and 1 Cl at 2.73 Å [CuO₄Cl square pyramid]. Se1 and Se2 have 3 O at 1.71 to 1.75 Å [SeO₃ trigonal pyramid]. Cl has 4 Cu (2 at 2.73 and 2 at 3.26 Å, the nearest two 69° apart). O1 and O2 have 1 Se at 1.71 Å, 1 Cu at 1.97 to 2.00 Å (Se–O–Cu 125 to 126°) and 1 Bi at 2.91 to 2.92 Å. O3 and O4 have 3 Cu at 1.95 to 1.97 Å and 1 Bi at 2.28 to 2.29 Å. O5 and O6 have 1 Se at 1.74 to 1.75 Å, 1 Cu at 1.98 to 2.00 Å (Se–O–Cu 125 to 126°) and 1 Bi at 2.47 Å. The shortest Cu–Cu distance is 3.09 Å, Cu–Se 3.27 Å and Bi–Cu 3.31 Å.", "The strongest bonds, judged by their lengths, form layers, and the shortest contact between those is Bi–O at 2.91 Å.", "Formation energy: −0.786 eV per atom, from rhombohedral Bi (space group R-3m), fcc Cu (space group Fm-3m), trigonal Se (space group P3_121), Cl₂ molecules and O₂ molecules.", "Magnetism: antiferromagnetic, with no net moment. Spins are parallel out to 3.33 Å, and opposed in all of the Cu1–Cu2 pairs at 3.37 Å. The spins form (001) layers 2.4 to 2.5 Å apart, two up and two down. The moments within atomic spheres, whose radii are about 0.4 of each atom's shortest bond and so grow with it, are Cu1 ±0.56, Cu2 ±0.57, O3 ±0.24, O4 ±0.07, O2 ±0.06, O1 ±0.04, O6 ±0.05, O5 ±0.06 μB.", "This is the lowest state found from 19 collinear starts. On the structure relaxed from parallel spins, rougher runs with fewer k-points give the states these energies in meV per Cu, by the share of Cu–Cu pairs that are opposed: none at 3.21 Å, half at 3.30 Å, half at 6.57 Å, all at 6.59 Å and none at 7.31 Å, −2.1; none at 3.21 Å, half at 3.30 Å, half at 6.57 Å, none at 6.59 Å and none at 7.31 Å, −2.0; this order (none at 3.21 Å, half at 3.30 Å, half at 6.57 Å, all at 6.59 Å and all at 7.31 Å), −1.9; none at 3.21 Å, none at 3.30 Å, all at 6.57 Å, none at 6.59 Å and all at 7.31 Å, −0.3; parallel, 0; all at 3.21 Å, half at 3.30 Å, half at 6.57 Å, none at 6.59 Å and none at 7.31 Å, +8.0. With each relaxed and with the full k-points, this state lies 10.1 meV per Cu below parallel spins. The order that is lowest in the list has no final run to set against this one, so the pattern of the opposed spins is in doubt. The list leaves out further states, from +2.5 up.", "By our own fit to the orders' energies, the couplings compete. So a non-collinear order, which this search leaves out, may be lower on the undistorted crystal, although this order's distortion can make up for that.", "Band gap (PBE): 0.56 eV, indirect, from Γ to the zone-boundary point k = (0, 0.5, 0.5). The least direct gap is 0.62 eV, at a point near k = (0.32, 0.49, 0.5). Spin–orbit coupling, which is left out, may narrow or close this gap. In our tests on 266 insulators with bismuth, pooled over methods from PBE and r²SCAN to hybrids and G₀W₀, it took 0.45 eV off the gap in the median, and up to 1.7. Here k is in the reciprocal axes of the conventional cell."], "on_the_method": {"caveats": ["The order that is lowest in the list has no final run to set against this one, so the pattern of the opposed spins is in doubt.", "By our own fit to the orders' energies, the couplings compete. So a non-collinear order, which this search leaves out, may be lower on the undistorted crystal, although this order's distortion can make up for that."]}}, "run_times": {"this_calculation": ["The learned potential PET-MAD, first guess at the structure, which DFT may not use (30 atoms): 13 s on 4 vCPUs (AMD EPYC).", "PBE single point, 15 runs (30 atoms): from 21 s (24 k-points, light settings) to 58 s (24 k-points, spin-polarised) on 4 vCPUs, summing to 10 min.", "PBE single point, 10 runs (spin-polarised): from 12 s (60 atoms, 12 k-points, light settings) to 32 s (30 atoms, 24 k-points, light settings) on 16 vCPUs, summing to 3.2 min.", "PBE relaxation, 4 runs (30 atoms, spin-polarised): from 18 s (90 k-points, 2 steps) to 2.4 min (90 k-points, 8 steps) on 16 vCPUs, summing to 3.9 min.", "PBE single point with band energies, 3 runs (30 atoms, 90 k-points, spin-polarised): from 69 s (bands at 25 k-points) to 91 s (bands at 47 k-points) on 16 vCPUs, summing to 4.0 min.", "Together these used 3.6 vCPU-hours."]}}